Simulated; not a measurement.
{"formula": "Na2ScIrO6", "space_group": "I4/m", "property": "band gap", "method": {"name": "HSE06, without phonons or spin–orbit coupling", "program": "dft", "known_error": "In our tests HSE06 left no gap in two magnets that are measured to have one of about 1 eV or more."}, "notes": ["The calculation keeps the crystal's symmetry, so it could miss a gap that needs orbitals or charges to order, or atoms to pair.", "Spin–orbit coupling, which is left out, can open a gap in a partly filled 4d or 5d shell.", "An atomic sphere holds only a third to three quarters of a 4d or 5d ion's spin.", "The remaining notes are on the crystal's structure and ground state.", "Without a U, r²SCAN can turn an insulating oxide or halide with moments into a metal.", "The magnetic orders were compared without spin–orbit coupling, which is strong on Ir, and can change which is lowest.", "r²SCAN can give a metal moments that are too large, or that the real one lacks, and can choose the wrong order."], "structure": {"cell": {"a": 5.417, "c": 7.927}, "sites": [["Na", "4d", 0, 0.5, 0.25], ["Sc", "2a", 0, 0, 0], ["Ir", "2b", 0, 0, 0.5], ["O", "4e", 0, 0, 0.261], ["O", "8h", 0.2008, 0.3242, 0]], "relaxed_in": "r²SCAN", "starting_structure": "a calculated one from the Open Quantum Materials Database"}, "values": {"band_gap_eV": 0.0, "sizes_of_the_largest_moments_within_atomic_spheres_μB": {"Ir": 0.74, "O": 0.23}}, "ground_state": {"method": "r²SCAN", "program": "dft", "energy_above_hull_meV_per_atom": 31, "band_gap_eV": 0.0, "band_gap_with_spin_orbit_eV": 0.0, "magnetic_order": "antiferromagnetic"}, "notes_on_the_results": {"notes": ["The bands touch, cross or nearly do, so any gap is under 0.05 eV.", "The band edges aren't followed once the gap has closed, so how far the bands overlap or have crossed is unknown."]}, "run_times": {"this_property": ["HSE06 single point with band energies, 2 runs (40 atoms, 32 k-points, bands at 11 k-points, spin-polarised): 3.1 to 3.8 min each on 32 vCPUs (Intel Xeon).", "PBEsol+U single point, 4 runs (40 atoms, 6 k-points, spin-polarised): 11 to 27 s each on 4 vCPUs (Intel Xeon), summing to 76 s.", "PBEsol+U search for the lowest filling of the orbitals (40 atoms, 6 k-points, spin-polarised, light settings): 5.1 min on 4 vCPUs (Intel Xeon).", "Together these used 4.1 vCPU-hours."]}}